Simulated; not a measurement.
{"formula": "CeIr2", "space_group": "Fd-3m", "property": "surface energy and work function", "of": {"face": "(1 1 1)", "terminations": ["Ir, with Ce at 0.55 Å beneath it as cut", "Ce, with 3 Ir at 1.64 Å beneath it as cut"]}, "method": {"name": "r²SCAN on a slab", "program": "dft"}, "notes": ["The cut breaks 36.1 Ce–Ir (3.14 Å), 12.0 Ce–Ce (3.28 Å) and 12.0 Ir–Ir (2.68 Å) bonds per nm², for the two new faces together.", "The slab's two sides differ, so its energy and stress are their means, and any pair of numbers is in the order of the terminations.", "The slab is bare and stoichiometric. A learned potential (PET-OMat) chose its cut and starting positions, from which r²SCAN relaxed it, with its middle held.", "The values leave out spin–orbit coupling.", "The remaining notes are on the crystal's structure and ground state.", "r²SCAN leaves the 4f electron of trivalent Ce at the Fermi level, which can make an insulator a metal. A partly filled 4f shell has several states in r²SCAN, and a calculation can end in one that is up to 0.1 eV per atom above the lowest."], "caution": "Some of these results are doubtful; see the notes after them.", "values": {"mean_surface_energy_J_per_m2": null, "work_function_eV": null}, "structure": {"origin_choice": 2, "cell": {"a": 7.584}, "sites": [["Ce", "8a", 0.125, 0.125, 0.125], ["Ir", "16d", 0.5, 0.5, 0.5]], "relaxed_in": "r²SCAN", "starting_structure": "a calculated one from the Materials Project", "slab": {"atoms": 18, "thickness_A": 13.1, "surface_cell": {"a": 5.36, "b": 5.36, "gamma": 120.0}}}, "ground_state": {"method": "r²SCAN", "program": "dft", "energy_above_hull_meV_per_atom": 0, "magnetic_order": "ferromagnetic", "kind_of_order_is_decided_in_this_method": false}, "notes_on_the_results": {"notes": ["Those differ slightly, which adds to the error of any difference between the runs, and can by itself fail a check.", "The slab, or the cell that it's set against, may not have kept the crystal's state of spins and orbitals. So its figures are unreliable, and none is given as a value.", "The remaining notes are on the crystal's structure and ground state.", "The magnetic order is undecided, since the lowest states are too close to rank with confidence. DFT often gives a metal weak moments that the real one lacks, so this one's may not be real."], "on_the_method": {"known_error": "None applies, since it gives no value."}}, "run_times": {"this_property": ["The learned potential PET-OMat, first guess at the structure, which DFT may not use (6 atoms): 12 s on 4 vCPUs (AMD EPYC).", "The learned potential PET-OMat, screening and relaxations of candidate slabs, 3 runs (at most 96 atoms): from 38 s (1 face) to 3.7 min (7 faces) on 16 vCPUs, summing to 5.1 min.", "r²SCAN relaxation in a fixed cell, 2 runs (18 atoms, 49 k-points, spin-polarised, cell with vacuum): 3.5 min (5 steps) and 15 min (4 steps) on 16 vCPUs.", "r²SCAN relaxation in a fixed cell (36 atoms, 28 k-points, spin-polarised, cell with vacuum, 8 steps): 3.9 h on 32 vCPUs (Intel Xeon).", "r²SCAN single point, with its SCF unconverged, 3 runs (spin-polarised, cell with vacuum): from 10 min (18 atoms, 121 k-points) to 66 min (36 atoms, 66 k-points) on 16 vCPUs (Intel Xeon), summing to 1.9 h.", "r²SCAN single point (18 atoms, 121 k-points, spin-polarised, cell with vacuum): 12 min on 16 vCPUs (AMD EPYC).", "r²SCAN single point, 2 runs (spin-polarised, cell with vacuum): 34 min (18 atoms, 121 k-points) and 2.1 h (36 atoms, 66 k-points) on 32 vCPUs (Intel Xeon).", "r²SCAN single point, 8 runs (spin-polarised): from 1.8 min (6 atoms, 1,815 k-points) to 7.1 min (12 atoms, 1,152 k-points) on 4 vCPUs, summing to 33 min.", "r²SCAN single point, 6 runs (spin-polarised): from 95 s (12 atoms, 990 k-points) to 5.0 min (24 atoms, 88 k-points, cell with vacuum) on 16 vCPUs, summing to 19 min.", "r²SCAN relaxation in a fixed cell, with its SCF unconverged (36 atoms, 28 k-points, spin-polarised, cell with vacuum): 28 min on 16 vCPUs (Intel Xeon).", "r²SCAN relaxation in a fixed cell (36 atoms, 25 k-points, spin-polarised, cell with vacuum, 7 steps): 11 s on one H100 GPU.", "r²SCAN relaxation in a fixed cell, 3 runs (24 atoms, 35 k-points, spin-polarised, cell with vacuum): from 54 s (5 steps) to 4.3 min (8 steps) on 16 vCPUs, summing to 6.6 min.", "Together these used 266 vCPU-hours and 11 s of an H100.", "These runs were for 7 cuts of its faces together."]}}